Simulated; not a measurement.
{"formula": "Ta12NbO33", "space_group": "C2", "property": "relaxed structure and formation energy", "method": {"name": "r²SCAN", "program": "dft", "known_error": "On oxides and halides in our tests, it missed measured formation enthalpies by 0.07 eV per atom and volumes by 1% on average. Its competing phases and elements may have used any of our builds. Put on one zero, their energies agreed within 0.13 meV per atom in nine of ten, but about one magnetic run in fifty ended in another state."}, "notes": ["A learned potential took the relaxation's first steps, and DFT finished it. No distortion of lower symmetry was looked for, except any that an order of spins or orbitals brings, so the crystal may be unstable against one.", "The hull is built from a list of measured and predicted phases of these elements, in the same method. Most of those were relaxed by a learned potential and then loosely by DFT, which in a few left the potential's cell as it was.", "In our tests the cohesive energies of 22 transition metals missed by 0.4 eV per atom on average, and a compound carries its elements' errors in proportion.", "The states at the Fermi level are averaged over about 0.1 eV.", "A label such as Ta1 counts that element's sites, in the structure's order.", "The formation energy is relative to bcc Ta, bcc Nb and O₂ molecules.", "Our list of phases has no other structure of this formula, so none was compared.", "Without a U, r²SCAN can turn an insulating oxide or halide with moments into a metal.", "r²SCAN can give a metal moments that are too large, or that the real one lacks, and can choose the wrong order."], "caution": "Some of these results are doubtful; see the notes after them.", "structure": {"cell": {"a": 22.361, "b": 3.836, "c": 17.788, "beta": 123.51}, "sites": [["Ta", "4c", 0.0377, 0.0048, 0.2887], ["Ta", "4c", 0.0846, 1, 0.6229], ["Ta", "4c", 0.1287, 0.5086, 0.2269], ["Ta", "4c", 0.1302, 0.9904, 0.9553], ["Ta", "4c", 0.2046, 1.0023, 0.5312], ["Ta", "4c", 0.2489, 0.4944, 0.134], ["Nb", "2a", 0, 0.2505, 0], ["O", "2b", 0, -0.0005, 0.5], ["O", "4c", 0.0235, 1.0029, 0.6729], ["O", "4c", 0.036, 0.5078, 0.1038], ["O", "4c", 0.0478, -0.001, 0.8423], ["O", "4c", 0.0516, 0.5043, 0.2727], ["O", "4c", 0.075, 0.9915, 0.0142], ["O", "4c", 0.083, 0.5001, 0.621], ["O", "4c", 0.108, 0.0061, 0.234], ["O", "4c", 0.1235, 0.0033, 0.4061], ["O", "4c", 0.1485, 1.0012, 0.5772], ["O", "4c", 0.151, 0.4931, 0.9913], ["O", "4c", 0.1723, 0.9967, 0.7493], ["O", "4c", 0.1821, 0.4998, 0.1771], ["O", "4c", 0.1957, 0.9954, 0.9185], ["O", "4c", 0.2061, 0.5041, 0.3491], ["O", "4c", 0.2221, 0.5027, 0.5198], ["O", "4c", 0.2254, 0.9948, 0.1025]], "relaxed_in": "r²SCAN", "before_relaxation": {"source": "a guess, made by putting other elements into another crystal's structure, and relaxing or resizing it with learned potentials", "space_group": "C2", "cell": {"a": 22.409, "b": 3.822, "c": 17.822, "beta": 123.49}, "sites": [["Ta", "4c", 0.0381, 0, 0.2893], ["Ta", "4c", 0.0827, 0.9983, 0.6199], ["Ta", "4c", 0.1293, 0.5048, 0.2281], ["Ta", "4c", 0.1304, 0.9921, 0.9546], ["Ta", "4c", 0.2046, 0.9995, 0.5308], ["Ta", "4c", 0.2496, 0.4978, 0.1354], ["Nb", "2a", 0, 0.25, 0], ["O", "2b", 0, 0.0011, 0.5], ["O", "4c", 0.0211, 0.9994, 0.6697], ["O", "4c", 0.0367, 0.5087, 0.1035], ["O", "4c", 0.0488, 0, 0.8412], ["O", "4c", 0.0516, 0.5013, 0.2719], ["O", "4c", 0.0743, 0.9905, 0.0123], ["O", "4c", 0.0894, 0.4992, 0.6294], ["O", "4c", 0.1077, 0.0035, 0.2334], ["O", "4c", 0.1246, 0.0013, 0.4049], ["O", "4c", 0.1481, 0.9993, 0.5755], ["O", "4c", 0.1501, 0.4949, 0.9896], ["O", "4c", 0.1722, 0.9996, 0.7509], ["O", "4c", 0.1826, 0.4972, 0.1784], ["O", "4c", 0.1969, 0.9977, 0.9198], ["O", "4c", 0.2063, 0.5016, 0.3496], ["O", "4c", 0.222, 0.5006, 0.5195], ["O", "4c", 0.2241, 0.9972, 0.1019]]}}, "values": {"formation_energy_eV_per_atom": -3.018, "energy_above_hull_meV_per_atom": 25, "cohesive_energy_eV_per_atom": 7.27, "band_gap_eV": 0.0, "states_at_fermi_level_per_eV_per_atom": 0.16, "unenhanced_sommerfeld_coefficient_mJ_per_K2_per_mol_of_atoms": 0.39, "density_g_per_cm3": 7.29, "volume_Å3_per_atom": 13.83, "magnetic_order": "ferromagnetic", "kind_of_order_is_decided_in_this_method": false, "net_moment_μB_per_formula_unit": 0.99, "formation_energy_with_spin_orbit_eV_per_atom": -3.014, "band_gap_with_spin_orbit_eV": 0.0, "states_at_fermi_level_with_spin_orbit_per_eV_per_atom": 0.16, "dimensions_of_bonding": 3, "is_polar": true, "nearest_neighbours_Å": {"Ta–O": 1.83, "Nb–O": 1.84}, "neighbours": {"Ta1 and Ta6": "6 O at 1.83 to 2.26 Å [TaO₆ octahedron, uneven bonds, angles 75 to 105°]", "Ta2": "6 O at 1.92 to 2.01 Å [TaO₆ octahedron]", "Ta3, Ta4 and Ta5": "6 O (5 at 1.83 to 2.02 and 1 at 2.27 to 2.29 Å) [TaO₆ octahedron, uneven bonds, angles 74 to 107°]", "Nb": "4 O at 1.84 Å [NbO₄ tetrahedron, angles 107 to 115°]", "O1, O2, O4, O7, O9, O10, O12, O13, O14 and O15": "2 Ta at 1.83 to 2.04 Å (172 to 180° apart)", "O3 and O6": "1 Nb at 1.84 Å and 1 Ta at 2.01 to 2.02 Å (Nb–O–Ta 135°)", "O5, O8, O11, O16 and O17": "3 Ta (2 at 1.98 to 2.00 and 1 at 2.26 to 2.29 Å, the nearest two 148 to 150° apart)"}, "shortest_distances_of_other_pairs_Å": {"Ta–Ta": 3.38, "Ta–Nb": 3.56, "Nb–Nb": 3.84}, "lowest_mixture_of_other_formulas": [{"formula": "Ta9NbO25", "space_group": "I-4", "share_of_atoms": 0.761, "formation_energy_eV_per_atom": -3.072, "structure_is_by_analogy": true}, {"formula": "Ta2O5", "space_group": "C2/c", "share_of_atoms": 0.228, "formation_energy_eV_per_atom": -3.09, "structure_is_by_analogy": true}, {"formula": "O2", "space_group": "C2/m", "share_of_atoms": 0.011, "formation_energy_eV_per_atom": -0.028, "structure_is_from": "the Materials Project"}], "energy_above_that_mixture_meV_per_atom": 25}, "notes_on_the_results": {"notes": ["The values with spin–orbit coupling rest on a further run, with no atom moved and the spins started along c. All the others leave it out. The coupling's change in the states at the Fermi level is only rough, above all near a band's edge, since its tetrahedra aren't corrected for the bands' curvature. The states vary steeply with energy near the Fermi level, so their average can be far from the density at that level itself.", "Through their 6 O, Ta1, Ta5 and Ta6 each share edges with 2 Ta, and corners with 5 Ta (Ta–O–Ta 149 to 179°). Through its 6 O, Ta2 shares corners with 6 Ta (Ta–O–Ta 176 to 180°). Through their 6 O, Ta3 and Ta4 each share edges with 2 Ta, and corners with 4 Ta (Ta–O–Ta 148 to 175°) and 1 Nb. Through its 4 O, Nb shares corners with 4 Ta.", "The relaxed crystal is itself among the listed phases, one built by analogy with a form of Ta₁₂MoO₃₃.", "The magnetic order is undecided, since the lowest states are too close to rank with confidence.", "Its Fermi level lies about 0.4 eV below a gap of about 2.8 eV, with 1 hole between them for every 46 atoms. A functional without exact exchange, or a high symmetry, can spread out a carrier that the real crystal traps."]}, "run_times": {"relaxation_and_ground_state": ["The learned potential PET-MAD, first guess at the structure, which DFT may not use (46 atoms): 19 s on 4 vCPUs (Intel Xeon).", "r²SCAN single point, 20 runs: from 26 s (46 atoms, 48 k-points, light settings) to 4.9 min (46 atoms, 300 k-points, spin-polarised) on 16 vCPUs, summing to 30 min.", "r²SCAN single point (92 atoms, 150 k-points, spin-polarised): 10 min on 32 vCPUs (AMD EPYC).", "r²SCAN relaxation, 2 runs (46 atoms, 80 k-points, 9 steps): 2.6 min and 4.6 min (spin-polarised) on 16 vCPUs (AMD EPYC).", "r²SCAN single point with band energies, 2 runs (46 atoms, 300 k-points, spin-polarised): 5.5 min (bands at 30 k-points) and 9.1 min (bands at 131 k-points) on 16 vCPUs (AMD EPYC).", "r²SCAN single point with density of states (46 atoms, 48 k-points, 384-point k-mesh for the density of states, spin-polarised): 2.8 min on 16 vCPUs (AMD EPYC).", "r²SCAN+SOC single point with density of states (46 atoms, 48 k-points, 384-point k-mesh for the density of states): 57 min on 16 vCPUs (AMD EPYC).", "Together these used 35 vCPU-hours."]}}